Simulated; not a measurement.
{"formula": "ZnS", "space_group": "P6_3mc", "property": "relaxed structure and ground state", "method": {"name": "rev-vdW-DF2", "program": "VASP 6.6.1", "in_general": "The crystal is relaxed with density functional theory in VASP, a plane-wave PAW code, using rev-vdW-DF2, a nonlocal van der Waals functional, with spin. DFT starts from a learned potential's guess (PET-MAD or PET-OMat) where that lies near the starting structure, and from the starting structure too where the guess goes far. A few collinear magnetic orders are tried wherever a moment survives, and the relaxation keeps the starting symmetry unless such an order lowers it. All this is at 0 K, for perfectly ordered crystals, without zero-point energy, spin–orbit coupling or a Hubbard U. VASP gives the energies, forces and stresses, and our own optimiser moves the atoms and the cell, with the stress corrected for the finite cutoff."}, "structure": {"cell": {"a": 3.819, "c": 6.272}, "sites": [["Zn", "2b", "1/3", "2/3", 0], ["S", "2b", "1/3", "2/3", 0.3738]], "relaxed_in": "rev-vdW-DF2", "starting_structure": "a measured one from the Crystallography Open Database", "before_relaxation": {"space_group": "P6_3mc", "cell": {"a": 3.823, "c": 6.261}, "sites": [["Zn", "2b", "1/3", "2/3", 0], ["S", "2b", "1/3", "2/3", 0.3748]]}}, "values": {"volume_Å3_per_atom": 19.8, "density_g_per_cm3": 4.09, "formation_energy_eV_per_atom": -0.852, "band_gap_eV": 2.04, "least_direct_gap_eV": 2.04, "magnetic_order": "none"}, "measured": ["Measured at an unlisted temperature: a = 3.823 Å and c = 6.261 Å (Kisi and Elcombe, Acta Crystallographica C, 1989; COD 1100044). The relaxed volume is the same. In the measured cell, the relaxed fractional coordinates put every atom within 0.01 Å of its measured place."], "notes_on_the_results": {"notes": ["Relaxed ZnS: space group P6_3mc, 4 atoms in the primitive cell, 19.80 Å³ per atom, 4.09 g/cm³", "Neighbours: Zn has 4 S at 2.34 Å [ZnS₄ tetrahedron]. S has 4 Zn at 2.34 Å. The shortest Zn–Zn distance is 3.82 Å.", "Formation energy: −0.852 eV per atom, from hcp Zn (space group P6_3/mmc) and orthorhombic S₈ (space group Fddd).", "Magnetism: no moments survive from a start with parallel spins.", "Band gap (rev-vdW-DF2): 2.04 eV, direct, at Γ."]}, "run_times": {"this_calculation": ["VASP, rev-vdW-DF2 single point, 2 runs (4 atoms): 16 s (75 k-points, spin-polarised, light settings) and 22 s (320 k-points) on 16 vCPUs (AMD EPYC).", "The learned potential PET-OMat, finite-difference Hessian to precondition DFT's relaxation (4 atoms): 9 s on 4 vCPUs (AMD EPYC).", "VASP, rev-vdW-DF2 relaxation (4 atoms, 75 k-points, 3 steps): 23 s on 16 vCPUs (Intel Xeon).", "VASP, rev-vdW-DF2 single point with band energies (4 atoms, 144 k-points, bands at 91 k-points): 24 s on 16 vCPUs (AMD EPYC).", "Together these used 23 vCPU-minutes."]}}